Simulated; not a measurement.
{"formula": "Pd0.492Rh0.508", "space_group": "Fm-3m", "property": "random alloy", "of": {"alloy": "Pd1-xRhx", "x": 0.508}, "method": {"name": "r²SCAN on a special quasirandom cell of 63 atoms, at 0 K and without the entropy of mixing", "program": "The DFT code, and icet 4.0 for the arrangement", "known_error": "In our tests on eight alloys of two metals, the mixing energy missed the measured or fitted one by 17 meV per atom on average, and by 48 in Cu–Au."}, "notes": ["The cell's spins were started in the ferromagnetic order that was found for Pd. No other start was tried, so a lower state may exist, and a real alloy's spins may be disordered. The mixing energy is taken from each end member's own lowest state, which for Rh has no moments.", "In our tests on metals, r²SCAN made strong magnets' moments 14% too large on average, and gave moments to many that have no magnetic order, which can also shift a mixing energy.", "Spin–orbit coupling is left out, though it is strong on Rh, and can change or remove the moments, and with them the order and any gap.", "The distances are means over each shared site's 12 nearest atoms.", "The formation energy is relative to fcc Rh and fcc Pd (ferromagnetic in r²SCAN, unlike the real metal; the moments lower it by about 10 meV per atom).", "Our list of phases has no other structure of this formula, so none was compared."], "values": {"mixing_energy_meV_per_atom": 78.9, "interaction_parameter_eV_per_shared_site": 0.316, "formation_energy_eV_per_atom": 0.079, "net_spin_moment_μB_per_atom": 0.46, "mean_sizes_of_spin_moments_in_atomic_spheres_μB": {"Rh": 0.64, "Pd": 0.3}, "density_g_per_cm3": 12.09, "volume_Å3_per_atom": 14.37, "volume_above_vegards_law_percent": 0.3, "mean_nearest_neighbour_distances_Å": {"Pd–Pd": 2.74, "Pd–Rh": 2.74, "Rh–Rh": 2.7}}, "structure": {"cell": {"a": 3.859}, "sites": [[{"Pd": 0.492, "Rh": 0.508}, "4a", 0, 0, 0]], "relaxed_in": "r²SCAN", "starting_structure": "one between the relaxed Pd and Rh, both begun in the structure of Pd, which is a measured one from the Crystallography Open Database"}, "ground_state": {"method": "r²SCAN", "program": "dft", "energy_above_hull_meV_per_atom": 79}, "notes_on_the_results": {"notes": ["The mixing energy takes the end members on the cell's own k-points, and would be 78.8 meV per atom with them on their usual meshes. In our tests on small cells of metals, the k-points left errors of up to 4 meV per atom in the mixing energy.", "The structure is the supercell's average, in Pd's symmetry, and the atoms lie up to 0.08 Å from its sites. A learned potential took the relaxation's first steps, and DFT finished it."]}, "run_times": {"this_property": ["r²SCAN single point, 16 runs: from 1 s (1 atom, 15×15×15 k-mesh, light settings) to 85 s (1 atom, 7,560 k-points, spin-polarised) on 4 vCPUs, summing to 3.4 min.", "r²SCAN single point (63 atoms, 120 k-points, spin-polarised): 59 min on 32 vCPUs (Intel Xeon).", "r²SCAN relaxation, 5 runs (1 atom): from 3 s (19×19×19 k-mesh, 4 steps) to 19 s (24×24×24 k-mesh, spin-polarised, 4 steps) on 4 vCPUs, summing to 45 s.", "r²SCAN relaxation (63 atoms, 48 k-points, spin-polarised, 5 steps): 1.8 h on 16 vCPUs (AMD EPYC).", "r²SCAN single point with band energies, 2 runs (1 atom, bands at 413 k-points): 2 s (15×15×15 k-mesh) and 10 s (24×24×24 k-mesh, spin-polarised) on 4 vCPUs.", "The learned potential PET-MAD, first guess at the structure, which DFT may not use (1 atom): 13 s on 4 vCPUs (Intel Xeon).", "The learned potential PET-OMat, relaxations of the shaken end members, with the choice of their supercell (63 atoms): 31 s on 4 vCPUs (Intel Xeon).", "icet and the learned potential PET-OMat, search for a special quasirandom structure, and its relaxation to start DFT from (63 atoms): 22 s on 4 vCPUs (Intel Xeon).", "Together these used 61 vCPU-hours.", "Its runs, timed or not, include those on its pure end members."]}}